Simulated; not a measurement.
{"formula": "Sr2DyNbO6", "space_group": "P2_1/c", "property": "vacancy", "of": {"defect": "Sr vacancy", "charge": 0}, "method": {"name": "r²SCAN supercell, relaxed in a fixed cell", "program": "our DFT code", "known_error": "In 25 pure metals the vacancy's energy was 0.3 eV from the measured one on average and up to 1.1 eV off, and five vacancies other than O's in compounds with a gap were 0.2 to 1.1 eV too low; no alloy or metallic compound was checked, and of magnetic compounds only two oxides, whose O vacancies were 0.3 and 0.9 eV too high."}, "notes": ["Those differ slightly, which adds to the error of any difference between the runs, and can by itself fail a check.", "Only the neutral defect was calculated, though in a crystal with a gap a charged one may cost less.", "The remaining notes are on the crystal's structure and ground state.", "Dy is calculated as trivalent, with its 4f electrons held in the core, so their moment and levels are left out. Its PAW file is pslibrary's, regenerated with an added f projector that was set by agreement with VASP.", "The gap in r²SCAN is usually too narrow, but the 4f levels that are left out, above all Pr's and Tb's, can really lie inside a wide gap, and make the real one narrower still."], "values": {"formation_energy_with_its_atom_put_in_its_element_eV": null, "element_as": null, "change_of_net_moment_without_4f_moments_muB": null}, "structure": {"cell": {"a": 5.806, "b": 5.887, "c": 10.067, "beta": 125.01}, "sites": [["Sr", "4e", 0.2583, 0.0375, 0.7496], ["Dy", "2a", 0, 0, 0], ["Nb", "2d", 0.5, 0, 0.5], ["O", "4e", 0.1837, 0.0243, 0.2654], ["O", "4e", 0.2676, 0.6968, 0.0416], ["O", "4e", 0.351, 0.2253, 0.0453]], "relaxed_in": "r²SCAN", "starting_structure": "a calculated one from the Open Quantum Materials Database"}, "ground_state": {"method": "r²SCAN", "program": "our DFT code", "energy_above_hull_meV_per_atom": 0, "magnetic_order_without_4f_moments": "none"}, "notes_on_the_results": {"notes": ["Its energy isn't settled. It changes the moments of atoms over 5.0 Å away by up to 0.4 μB, so either its own holes or electrons have settled far from it, or the whole supercell has turned magnetic. In a supercell of 80 atoms that repeats every 11.6 Å, the calculation gave 9.39 eV for the vacancy, against fcc Sr (space group Fm-3m, ferromagnetic in r²SCAN, unlike the real metal; the moments lower that metal by about 8 meV per Sr atom). The cell's net moment changed by 2.00 μB. A lone vacancy's energy in this crystal may be very different, so nothing here counts as a value. A learned potential (PET-OMat) gave DFT its first guess. Four further starting structures for DFT had a new bond between two of the vacancy's anions. Those gave no clearly lower form."]}, "run_times": {"this_property": ["The learned potential PET-OMat, relaxations of a supercell with a vacancy (79 atoms, 1 defect position): 62 s on 16 vCPUs (Intel Xeon).", "Our DFT code, r²SCAN relaxation in a fixed cell, 11 runs (6 k-points): from 35 s (79 atoms, 5 steps) to 5.5 min (79 atoms, spin-polarised, 20 steps) on 16 vCPUs (AMD EPYC), summing to 18 min.", "Our DFT code, r²SCAN single point, 15 runs (79 atoms, spin-polarised): from 40 s (6 k-points) to 1.8 min (16 k-points) on 16 vCPUs (AMD EPYC), summing to 13 min.", "Our DFT code, r²SCAN single point, 2 runs (20 atoms): 16 s (24 k-points) and 25 s (64 k-points) on 4 vCPUs (AMD EPYC).", "Our DFT code, r²SCAN single point, 4 runs (79 atoms, 6 k-points, spin-polarised): 2.1 to 3.0 min each on 16 vCPUs, summing to 9.8 min.", "Together these used 11 vCPU-hours.", "Its runs, timed or not, include those on the perfect crystal, but not any shared ones behind its element's energy."]}}